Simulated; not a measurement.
{"material": "Cmcm TiSi₂(010) on Fm-3m TbTe(100)", "family": "joints between two conductors", "design": {"substrate": "TbTe", "film": "TiSi2 Cmcm", "fit": 1}, "method": "One abrupt interface between two stoichiometric slabs in vacuum, at 0 K, with the film strained to the substrate. Indices are on the axes of each space group's standard setting. Each crystal was relaxed beforehand in r²SCAN+rVV10 in VASP. The learned potential PET-MAD ranked its faces and endings, and with D3 chose the arrangement, and but for magnetic metals and some other magnets set the film's thinning and inner displacements and each slab's far face, which DFT holds as they are. r²SCAN+rVV10 in our DFT code (PAW, 480 eV, dipole correction) relaxed up to 6 Å on each side of the interface, and the same atoms of each slab alone, for up to three pairs of endings. The values are those of the pair with the highest work of separation less the cost of its two cuts, which is the potential's less what the bare slabs gain in DFT. That pair's bare film is then compared, by its shape, with a table, made once beforehand, of the substrates that this library's calculations relaxed for the same cut of its face. Here the most like of them lies clearly above the lowest in a cell that tiles this one, of those with no more paired anions. So the film is also started from that lowest slab, strained to fit, and relaxed and run in the same way as the search's. It ends 0.18 J/m² lower, so the work of separation, the film's bare levels and the contact potential are that film's.", "check_against_measurements": {"summary": "The works were compared with published values for 30 pairs. The 6 pairs of solid elements, whose values rest on estimated surface energies, were 0.27 J/m² off (root mean square), but the 24 of a metal on a carbide, nitride or boride, mostly measured as liquid drops and then raised by 28% (the median by which the solid metals' calculated surface energies exceed their liquids' measured surface tensions), were 1.3 J/m² too high on average, and their differences hardly beat predicting none (1.15 against 1.26 J/m²). The work functions of 41 faces, nearly all of elements, were 0.31 eV off, and 0.11 eV too low on average. Works between other compounds, and the distance, are unchecked. About a fifth of the library was added after this comparison: most of its magnets, ordered alloys and semimetals, every crystal of over 24 atoms, and those with Pr, Nd or a noble gas.", "properties": {"work of separation": {"bar": "missed, with an error in a change of 1.18 J/m², against a bar of 0.45 and 1.44 for predicting no change", "least_change_taken_as_resolved": "1.45 J/m²"}, "contact potential": {"bar": "missed, with an error in a change of 0.41 eV, against a bar of 0.30 and 0.82 for predicting no change", "least_change_taken_as_resolved": "0.45 eV"}}}, "known_limit": "Where our DFT code holds a lanthanide's 4f shell in the core, it uses pslibrary's PAW files with an added f projector. That projector was set by agreement with VASP, so a repeat in VASP isn't wholly independent.", "warnings": ["The 4f electrons of Tb are held in the core, as for a trivalent atom, by pslibrary's PAW files with an added f projector that was set by agreement with VASP.", "Nothing tests how far the two crystals would react in time, or whether this interface could be grown. Other faces, endings or oxygen contents can give very different values."], "caution": "Some of these results are doubtful; see the notes after them.", "substrate": {"formula": "TbTe", "space_group": "Fm-3m", "lattice_lengths_A": [6.145, 6.145, 6.145], "face": "(100)", "cells_in_the_ending": 1, "outer_planes_before_relaxing": "TbTe, TbTe at 3.1 Å", "on_the_relaxed_bare_face": "each element's outermost atom lies at a depth of 0.0 Å for Te and 0.7 Å for Tb", "bare_work_function_eV": 3.31}, "film": {"formula": "TiSi2", "space_group": "Cmcm", "lattice_lengths_A": [3.522, 13.501, 3.563], "face": "(010)", "cells_in_the_ending": 1, "outer_planes_before_relaxing": "Si₂, Ti at 2.0 Å, Si at 2.6 Å", "on_the_relaxed_bare_face": "each element's outermost atom lies at a depth of 0.0 Å for Si and 3.0 Å for Ti", "note": "The lattice lengths are the unstrained crystal's, and the bare levels the strained film's.", "bare_work_function_eV": 4.83}, "fit": "8 cells of TiSi₂(010) on 5 of TbTe(100), with [101] along [01-3], in 94.4 Å² and 136 atoms; the film is strained by −2.5% and −3.6% in the plane and +1.7% along its normal", "values": {"work_of_separation_J_per_m2": 1.82, "shortest_distance_across_A": 2.78, "contact_potential_eV": 1.52}, "standard_errors": {"work_of_separation_J_per_m2": 0.24, "shortest_distance_across_A": 0.01, "contact_potential_eV": 0.28}, "definitions": {"work_of_separation_J_per_m2": "The energy to part the interface into two relaxed slabs, with the film still strained.", "shortest_distance_across_A": "The shortest distance between an atom of the substrate and one of the film.", "contact_potential_eV": "The film's work function less the substrate's, on the bare faces that join.", "standard_errors": "Rough allowances for tied endings or joined cells, a field in a slab, charge in r²SCAN's bands or a semimetal's gap on the k-mesh. They aren't statistical, and leave out the method's own error."}, "search": ["the learned potential PET-MAD, with D3's dispersion, relaxed 30 placings of 3 pairs of endings, and has a work of separation of 1.70 J/m² for this one, against its own bare slabs", "TbTe ends, before relaxing and in one cell of its face, in TbTe, TbTe at 3.1 Å", "TiSi₂ ends, before relaxing and in one cell of its face, in Si₂, Ti at 2.0 Å, Si at 2.6 Å", "the potential has no spin, and was given Y in place of Tb"], "other_endings": ["with TiSi₂ ending in Ti, Si at 0.6 Å, Si at 2.2 Å, Ti at 2.8 Å, the search's own cells rank 0.45 J/m² behind in the same DFT, and that pair was taken no further", "with TiSi₂ ending in Si, Ti at 0.6 Å, Si₂ at 2.6 Å, the search's own cells rank 0.46 J/m² behind in the same DFT, and that pair was taken no further", "another pair of endings ties with the first, in this ranking or in the potential's alone, so its values could have come first"], "bonding": "shortest distance across 2.78 Å (Si–Tb, the film's atom first); contacts within 1.17 times their covalent radii and 0.7 Å of both atoms' shortest: Si–Tb 21.2 per nm² at 2.78–3.34 Å", "structure": {"cell_A": [[4.345, 8.691, 0.0], [-8.691, 4.345, 0.0], [0.0, 0.0, 38.4]], "symbols": "Tb Te Tb Te Tb Te Tb Te Tb Te Tb Te Tb Te Tb Te Tb Te Tb Te Tb Te Tb Te Tb Te Tb Te Tb Te Tb Te Tb Te Tb Te Tb Te Tb Te Ti Si Si Ti Si Si Ti Si Si Ti Si Si Ti Si Si Ti Si Si Ti Si Si Ti Si Si Ti Si Si Ti Si Si Ti Si Si Ti Si Si Ti Si Si Ti Si Si Ti Si Si Ti Si Si Ti Si Si Ti Si Si Ti Si Si Ti Si Si Ti Si Si Ti Si Si Ti Si Si Ti Si Si Ti Si Si Ti Si Si Ti Si Si Ti Si Si Ti Si Si Ti Si Si Ti Si Si Ti Si Si", "substrate_atoms": 40, "positions_from_the_learned_potential_A": [[-2.16, 6.48, 7.48], [-4.33, 4.3, 6.86], [-4.33, 4.3, 9.97], [-2.15, 6.48, 10.42], [-2.15, 6.49, 13.46], [-4.32, 4.31, 13.28], [-4.33, 4.31, 17.58], [-2.24, 6.42, 16.48], [-2.16, 10.82, 7.48], [-4.33, 8.65, 6.86], [-4.33, 8.65, 9.97], [-2.15, 10.82, 10.42], [-2.15, 10.82, 13.47], [-4.32, 8.65, 13.31], [-4.25, 9.03, 17.55], [-2.06, 10.88, 16.48], [-6.5, 6.48, 7.48], [-4.33, 12.99, 6.86], [-4.33, 12.99, 9.97], [-6.5, 6.48, 10.42], [-6.5, 6.48, 13.47], [-4.32, 13.0, 13.31], [3.98, 8.73, 17.54], [-6.45, 6.4, 16.48], [2.19, 6.48, 7.48], [0.02, 4.3, 6.86], [0.02, 4.3, 9.97], [2.19, 6.48, 10.42], [2.2, 6.48, 13.37], [0.03, 4.31, 13.31], [0.39, 4.24, 17.53], [2.2, 6.48, 16.36], [-2.16, 2.13, 7.48], [0.02, 8.65, 6.86], [0.02, 8.65, 9.97], [-2.15, 2.13, 10.42], [-2.15, 2.14, 13.46], [0.02, 8.65, 13.31], [-0.06, 8.26, 17.55], [-2.21, 2.22, 16.48], [-2.15, 3.23, 31.54], [0.02, 2.15, 31.33], [-1.61, 1.6, 29.58], [-0.52, 3.78, 28.83], [-2.15, 3.23, 26.87], [0.02, 2.15, 26.88], [-1.61, 1.6, 24.88], [-0.52, 3.79, 24.27], [3.3, 8.64, 22.64], [0.02, 2.14, 22.09], [-1.55, 1.64, 19.99], [-0.56, 3.78, 20.12], [0.02, 7.58, 31.54], [2.2, 6.49, 31.33], [0.57, 5.95, 29.58], [1.65, 8.12, 28.83], [0.02, 7.58, 26.87], [2.19, 6.49, 26.88], [0.57, 5.95, 24.88], [1.66, 8.12, 24.27], [1.09, 4.34, 22.64], [2.19, 6.49, 21.89], [0.51, 6.02, 19.85], [1.72, 8.18, 19.87], [3.28, 8.66, 31.54], [-3.24, 11.92, 31.33], [-4.87, 11.38, 29.58], [-8.12, 4.86, 28.83], [3.28, 8.67, 26.87], [-3.24, 11.92, 26.88], [-4.87, 11.38, 24.88], [-8.13, 4.85, 24.27], [-4.34, 9.74, 22.63], [-3.23, 11.88, 22.02], [-4.81, 11.3, 19.86], [-8.09, 4.85, 20.12], [-6.5, 5.41, 31.54], [-4.32, 4.32, 31.33], [-5.95, 3.78, 29.58], [-4.87, 5.95, 28.83], [-6.5, 5.41, 26.87], [-4.32, 4.32, 26.88], [-5.95, 3.78, 24.88], [-4.87, 5.95, 24.27], [-1.05, 10.83, 22.65], [-4.32, 4.32, 22.06], [-5.94, 3.73, 20.0], [-4.92, 5.93, 19.99], [1.11, 4.32, 31.54], [-5.41, 7.58, 31.33], [-7.04, 7.04, 29.58], [-5.95, 9.21, 28.83], [1.11, 4.32, 26.87], [-5.41, 7.58, 26.88], [-7.04, 7.04, 24.88], [-5.96, 9.21, 24.26], [-6.5, 5.38, 22.66], [-5.45, 7.57, 22.02], [-7.1, 7.0, 19.99], [-6.03, 9.15, 19.86], [-4.32, 9.75, 31.54], [-2.15, 8.67, 31.33], [-3.78, 8.12, 29.58], [-2.69, 10.3, 28.83], [-4.32, 9.75, 26.87], [-2.15, 8.67, 26.88], [-3.78, 8.12, 24.88], [-2.7, 10.29, 24.25], [-3.25, 6.5, 22.65], [-2.15, 8.66, 22.09], [-3.79, 8.08, 20.14], [-2.66, 10.23, 19.98], [-1.06, 10.84, 31.54], [1.11, 9.75, 31.33], [-0.52, 9.21, 29.58], [-3.78, 2.69, 28.83], [-1.06, 10.84, 26.87], [1.11, 9.75, 26.88], [-0.52, 9.21, 24.88], [-3.78, 2.69, 24.27], [0.04, 7.59, 22.63], [1.15, 9.75, 22.02], [-0.51, 9.25, 20.14], [-3.73, 2.71, 19.99], [-3.24, 6.49, 31.54], [-1.06, 5.41, 31.33], [-2.69, 4.86, 29.58], [-1.61, 7.04, 28.83], [-3.24, 6.49, 26.87], [-1.06, 5.41, 26.88], [-2.69, 4.86, 24.88], [-1.6, 7.03, 24.25], [-2.15, 3.25, 22.65], [-1.07, 5.44, 22.01], [-2.71, 4.91, 20.0], [-1.65, 7.1, 19.98]], "relaxed_positions_A": [[-2.16, 6.48, 7.48], [-4.33, 4.3, 6.86], [-4.33, 4.3, 9.97], [-2.15, 6.48, 10.42], [-2.15, 6.48, 13.47], [-4.33, 4.31, 13.27], [-4.33, 4.31, 17.51], [-2.24, 6.45, 16.48], [-2.16, 10.82, 7.48], [-4.33, 8.65, 6.86], [-4.33, 8.65, 9.97], [-2.15, 10.82, 10.42], [-2.15, 10.82, 13.47], [-4.33, 8.65, 13.29], [-4.24, 9.02, 17.58], [-2.06, 10.86, 16.48], [-6.5, 6.48, 7.48], [-4.33, 12.99, 6.86], [-4.33, 12.99, 9.97], [-6.5, 6.48, 10.42], [-6.5, 6.48, 13.47], [-4.32, 12.99, 13.29], [3.99, 8.74, 17.58], [-6.47, 6.39, 16.49], [2.19, 6.48, 7.48], [0.02, 4.3, 6.86], [0.02, 4.3, 9.97], [2.19, 6.48, 10.42], [2.19, 6.48, 13.39], [0.02, 4.31, 13.3], [0.4, 4.23, 17.58], [2.19, 6.48, 16.39], [-2.16, 2.13, 7.48], [0.02, 8.65, 6.86], [0.02, 8.65, 9.97], [-2.15, 2.13, 10.42], [-2.15, 2.13, 13.47], [0.02, 8.65, 13.29], [-0.07, 8.29, 17.58], [-2.18, 2.23, 16.49], [-2.15, 3.23, 31.59], [0.02, 2.14, 31.37], [-1.61, 1.6, 29.62], [-0.52, 3.77, 28.88], [-2.15, 3.23, 26.91], [0.02, 2.14, 26.92], [-1.61, 1.6, 24.92], [-0.52, 3.78, 24.29], [3.29, 8.65, 22.65], [0.02, 2.14, 22.14], [-1.56, 1.61, 20.02], [-0.58, 3.77, 20.14], [0.02, 7.57, 31.59], [2.19, 6.49, 31.37], [0.56, 5.95, 29.62], [1.65, 8.12, 28.88], [0.02, 7.58, 26.91], [2.19, 6.49, 26.92], [0.56, 5.94, 24.92], [1.66, 8.11, 24.28], [1.1, 4.33, 22.65], [2.19, 6.49, 22.01], [0.52, 5.99, 19.93], [1.7, 8.15, 19.92], [3.28, 8.66, 31.59], [-3.24, 11.92, 31.37], [-4.87, 11.38, 29.62], [-8.13, 4.86, 28.88], [3.28, 8.66, 26.91], [-3.24, 11.92, 26.92], [-4.87, 11.38, 24.92], [-8.13, 4.85, 24.29], [-4.34, 9.74, 22.65], [-3.23, 11.89, 22.08], [-4.83, 11.33, 19.93], [-8.07, 4.86, 20.14], [-6.5, 5.4, 31.59], [-4.32, 4.32, 31.37], [-5.95, 3.77, 29.62], [-4.87, 5.95, 28.88], [-6.5, 5.4, 26.91], [-4.33, 4.32, 26.92], [-5.95, 3.77, 24.92], [-4.87, 5.94, 24.29], [-1.06, 10.83, 22.67], [-4.32, 4.32, 22.08], [-5.94, 3.72, 19.99], [-4.92, 5.93, 19.98], [1.11, 4.32, 31.59], [-5.41, 7.57, 31.37], [-7.04, 7.03, 29.62], [-5.95, 9.2, 28.88], [1.11, 4.32, 26.91], [-5.41, 7.58, 26.92], [-7.04, 7.03, 24.92], [-5.96, 9.21, 24.28], [-6.5, 5.39, 22.67], [-5.44, 7.56, 22.09], [-7.09, 7.02, 20.02], [-6.0, 9.17, 19.92], [-4.32, 9.75, 31.59], [-2.15, 8.66, 31.37], [-3.78, 8.12, 29.62], [-2.69, 10.29, 28.88], [-4.33, 9.75, 26.91], [-2.15, 8.66, 26.92], [-3.78, 8.12, 24.92], [-2.7, 10.29, 24.28], [-3.24, 6.49, 22.67], [-2.15, 8.66, 22.14], [-3.78, 8.06, 20.16], [-2.68, 10.24, 20.0], [-1.07, 10.83, 31.59], [1.11, 9.75, 31.37], [-0.52, 9.2, 29.62], [-3.78, 2.69, 28.88], [-1.07, 10.83, 26.91], [1.11, 9.75, 26.92], [-0.52, 9.2, 24.92], [-3.78, 2.69, 24.29], [0.03, 7.58, 22.65], [1.13, 9.76, 22.09], [-0.53, 9.26, 20.16], [-3.73, 2.7, 19.98], [-3.24, 6.49, 31.59], [-1.06, 5.4, 31.37], [-2.69, 4.86, 29.62], [-1.61, 7.03, 28.88], [-3.24, 6.49, 26.91], [-1.07, 5.4, 26.92], [-2.69, 4.86, 24.92], [-1.6, 7.03, 24.28], [-2.15, 3.24, 22.67], [-1.07, 5.43, 22.08], [-2.71, 4.91, 19.99], [-1.62, 7.08, 20.0]], "largest_force_eV_per_A": 0.047}, "notes_on_the_results": {"warnings": ["Alone, the slab of TiSi₂ has rearranged, moving an atom of Si by 2.1 Å. Its bare levels are that slab's, and the work is measured against it.", "The joined cell is the search's own, and wasn't started again from the lower bare film, so it may not be the lowest. A lower one would have a higher work, and could have another line-up and dipole.", "The comparison with measurements had each search's own bare slabs and joined cell, so it doesn't test a work that is found this way."]}, "run_times": ["structure search with the learned potential PET-MAD and D3 (136 atoms): 187 s on 16 vCPUs (AMD EPYC).", "r²SCAN+rVV10 relaxation of a slab in our DFT code, 7 runs (40 to 136 atoms): 42 to 275 s each on 16 vCPUs (AMD EPYC, Intel Xeon).", "r²SCAN+rVV10 single point of a slab in our DFT code, 7 runs (40 to 136 atoms): 59 to 401 s each on 16 vCPUs (AMD EPYC, Intel Xeon).", "r²SCAN+rVV10 relaxation of the film that starts from the table's slab in our DFT code (96 atoms): 188 s on 16 vCPUs (Intel Xeon).", "r²SCAN+rVV10 single point of the film that starts from the table's slab in our DFT code (96 atoms): 90 s on 16 vCPUs (Intel Xeon)."]}